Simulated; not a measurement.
{"formula": "Ba0.492Sr0.508O", "space_group": "Fm-3m", "property": "random alloy", "of": {"alloy": "Ba1-xSrxO", "x": 0.508}, "method": {"name": "r²SCAN on a special quasirandom cell of 130 atoms, at 0 K and without the entropy of mixing; the gap is HSE06's without spin–orbit coupling, self-consistent on one k-point, plus what a dense mesh adds in the end members, and with degenerate band edges averaged", "program": "The DFT code, and icet 4.0 for the arrangement", "known_error": "In our tests on 150 semiconductors to which it gave 1 to 4 eV, HSE06 missed the measured gap by 0.3 eV on average, and was up to about 1 eV too narrow in ionic ones."}, "notes": ["The gap with spin–orbit coupling is HSE06's, less the 0.04 eV that the coupling takes from the end members' gaps in r²SCAN, in proportion.", "That figure is of the gap at X, which is 3.32 eV in BaO and 4.89 in SrO.", "The distances are means over each shared site's 6 nearest atoms.", "The formation energy is relative to bcc Ba, fcc Sr (ferromagnetic in r²SCAN, unlike the real metal; the moments lower it by about 8 meV per atom) and O₂ molecules.", "Our list of phases has no other structure of this formula, so none was compared."], "caution": "Some of these results are doubtful; see the notes after them.", "values": {"band_gap_eV": 3.84, "band_gap_with_spin_orbit_eV": 3.8, "gap_type": null, "bowing_at_this_x_eV": null, "end_members_gaps_in_this_structure_eV": {"BaO": 3.32, "SrO": 4.79}, "mixing_energy_meV_per_atom": 25.8, "interaction_parameter_eV_per_shared_site": 0.207, "formation_energy_eV_per_atom": -2.843, "density_g_per_cm3": 5.54, "volume_Å3_per_atom": 19.19, "volume_above_vegards_law_percent": 0.3, "mean_nearest_neighbour_distances_Å": {"Ba–O": 2.73, "Sr–O": 2.63}}, "structure": {"cell": {"a": 5.355}, "sites": [[{"Ba": 0.492, "Sr": 0.508}, "4a", 0, 0, 0], ["O", "4b", 0.5, 0.5, 0.5]], "relaxed_in": "r²SCAN", "starting_structure": "one between the relaxed BaO and SrO, both begun in the structure of BaO, which is a measured one from the Crystallography Open Database"}, "ground_state": {"method": "r²SCAN", "program": "dft", "energy_above_hull_meV_per_atom": 26}, "notes_on_the_results": {"notes": ["The valence top has only 44% of its weight at X, unlike an end member's, so the gap counts as neither direct nor indirect. It may be narrower in a larger cell.", "The bowing has no value, since a band edge is unlike the end members'. Taken as they stand, the gaps would give 1.13 eV.", "The structure is the supercell's average, in BaO's symmetry, and the atoms lie up to 0.19 Å from its sites. A learned potential took the relaxation's first steps, and DFT finished it."]}, "run_times": {"this_property": ["The learned potential PET-MAD, first guess at the structure, which DFT may not use, 2 runs (2 atoms): 9 to 14 s each on 4 vCPUs (AMD EPYC).", "r²SCAN single point, 6 runs (2 atoms): from 4 s (6×6×6 k-mesh, spin-polarised) to 7 s (520 k-points) on 4 vCPUs, summing to 29 s.", "r²SCAN relaxation, 2 runs (2 atoms, 4 steps): 4 s (7×7×7 k-mesh) and 5 s (6×6×6 k-mesh) on 4 vCPUs.", "r²SCAN relaxation (130 atoms, 2×2×2 k-mesh, 6 steps): 2.5 min on 16 vCPUs (AMD EPYC).", "r²SCAN single point with band energies, 8 runs (2 atoms): from 4 s (6×6×6 k-mesh, bands at 17 k-points) to 5 s (6×6×6 k-mesh, bands at 68 k-points) on 4 vCPUs, summing to 33 s.", "r²SCAN single point with band energies (130 atoms, 1 k-point, bands at 4 k-points): 41 s on 16 vCPUs (AMD EPYC).", "The learned potential PET-MAD, relaxations of the shaken end members, with the choice of their supercell (130 atoms): 64 s on 4 vCPUs (AMD EPYC).", "HSE06 single point with band energies, 4 runs (2 atoms, bands at 2 k-points): from 4 s (5×5×5 k-mesh) to 8 s (65 k-points) on 16 vCPUs (AMD EPYC), summing to 23 s.", "icet and the learned potential PET-MAD, search for a special quasirandom structure, and its relaxation to start DFT from (130 atoms): 73 s on 4 vCPUs (AMD EPYC).", "r²SCAN+SOC single point with band energies, 2 runs (2 atoms, 65 k-points, bands at 2 k-points): 5 to 6 s each on 4 vCPUs (AMD EPYC).", "HSE06 single point with unfolded bands (130 atoms, 1 k-point, bands at 2 k-points): 19 min on 32 vCPUs (AMD EPYC).", "Together these used 11 vCPU-hours.", "Its runs, timed or not, include those on its pure end members."]}}